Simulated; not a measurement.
{"formula": "Sc2Mn2Si2C", "space_group": "I4/mmm", "property": "magnetic ground state among collinear orders", "method": {"name": "r²SCAN", "program": "dft", "known_error": "On metals of V to Ni other than oxides and halides in our tests, it told rightly whether a magnet has a net moment or is an antiferromagnet in 82 of 96, made strong magnets' net moments 14% too large on average, and gave moments to 13 of 22 that have no magnetic order. Its competing phases and elements may have used any of our builds. Put on one zero, their energies agreed within 0.13 meV per atom in nine of ten, but about one magnetic run in fifty ended in another state."}, "notes": ["The moments are spins alone, and a site's is that within a sphere whose radius is about 0.4 of its atom's shortest bond.", "Plain r²SCAN's moments in the antiferromagnetic metals that we tested were about right where the measured ones are large, but 1 to 2 μB too high where those are about 2 μB or less. Plain r²SCAN also gives moments, small or large, to many metals that have no magnetic order."], "caution": "Some of these results are doubtful; see the notes after them.", "values": {"magnetic_order": "antiferromagnetic", "kind_of_order_is_decided_in_this_method": true, "net_moment_μB_per_formula_unit": 0.0, "site_moments_μB": {"Mn": [2.61, -2.61], "Si": [0.05, -0.05, 0.0]}, "list_of_orders": [{"order": "the ground state's order (spins opposed in half of the Mn–Mn pairs at 2.77 Å, none of the other Mn–Mn pairs at 3.91 Å and half of the Mn–Mn pairs at 6.83 Å)", "energy_meV_per_magnetic_atom": -107}, {"order": "spins opposed in half of the Mn–Mn pairs at 2.77 Å, all of the other Mn–Mn pairs at 3.91 Å and none of the Mn–Mn pairs at 6.83 Å", "energy_meV_per_magnetic_atom": -100}, {"order": "spins opposed in half of the Mn–Mn pairs at 2.77 Å, half of the other Mn–Mn pairs at 3.91 Å and half of the Mn–Mn pairs at 6.83 Å", "energy_meV_per_magnetic_atom": -64}, {"order": "parallel spins", "energy_meV_per_magnetic_atom": 0}, {"order": "spins opposed in all of the Mn–Mn pairs at 2.77 Å, none of the other Mn–Mn pairs at 3.91 Å and all of the Mn–Mn pairs at 6.83 Å", "energy_meV_per_magnetic_atom": 60}]}, "structure": {"cell": {"a": 3.915, "c": 13.665}, "sites": [["Sc", "4e", 0, 0, 0.1666], ["Mn", "4c", 0, 0.5, 0], ["Si", "4e", 0, 0, 0.3732], ["C", "2a", 0, 0, 0]], "relaxed_in": "r²SCAN", "starting_structure": "a calculated one from the Alexandria database"}, "ground_state": {"method": "r²SCAN", "program": "dft", "energy_above_hull_meV_per_atom": 53}, "notes_on_the_results": {"notes": ["By their coarse meshes of k-points, the list's energies can be several meV off.", "The crystal lies 53 meV per atom above another structure of this formula, one from OQMD in space group C2/m.", "Spins are opposed in half of the Mn–Mn pairs at 2.77 Å and in half at 3.91 Å.", "This is the lowest state found from 22 collinear starts. The list's distances and energies, per Mn, are from rougher runs with fewer k-points, on one structure close to the final one. With the two compared states relaxed and with the full k-points, this state lies 113 meV per Mn below parallel spins. The list leaves out further states, from −1.9 up.", "In its magnetic order, a distortion strains the crystal by up to 0.3% and shifts atoms by up to 0.05 Å, which is averaged out in the structure that is given."]}}